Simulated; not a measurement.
{"formula": "ScMgAg4", "space_group": "Cmmm", "property": "relaxed structure and formation energy", "method": {"name": "r²SCAN", "program": "dft", "known_error": "On alloys and other crystals with few anions or none in our tests, it missed measured formation enthalpies by 0.05 eV per atom and volumes by 1.5% on average. Its competing phases and elements may have used any of our builds. Put on one zero, their energies agreed within 0.13 meV per atom in nine of ten, but about one magnetic run in fifty ended in another state."}, "notes": ["A learned potential took the relaxation's first steps, and DFT finished it. No distortion of lower symmetry was looked for, except any that an order of spins or orbitals brings, so the crystal may be unstable against one.", "The hull is built from a list of measured and predicted phases of these elements, in the same method. Most of those were relaxed by a learned potential and then loosely by DFT, which in a few left the potential's cell as it was.", "In our tests the cohesive energies of 22 transition metals missed by 0.4 eV per atom on average, and a compound carries its elements' errors in proportion.", "The states at the Fermi level are averaged over about 0.1 eV.", "A label such as Ag1 counts that element's sites, in the structure's order.", "The formation energy is relative to hcp Sc (ferromagnetic in r²SCAN, unlike the real metal; the moments lower that metal by about 40 meV per Sc atom), hcp Mg and fcc Ag.", "Our list of phases has no other structure of this formula, so none was compared."], "values": {"formation_energy_eV_per_atom": -0.198, "energy_above_hull_meV_per_atom": 26, "cohesive_energy_eV_per_atom": 3.07, "band_gap_eV": 0.0, "states_at_fermi_level_per_eV_per_atom": 0.52, "unenhanced_sommerfeld_coefficient_mJ_per_K2_per_mol_of_atoms": 1.23, "density_g_per_cm3": 7.63, "volume_Å3_per_atom": 18.16, "magnetic_order": "none", "dimensions_of_bonding": 3, "is_polar": false, "nearest_neighbours_Å": {"Ag–Ag": 2.87, "Mg–Ag": 2.87, "Sc–Ag": 2.87}, "neighbours": {"Sc": "10 Ag (4 at 2.87, 4 at 2.89 and 2 at 3.02 Å)", "Mg": "10 Ag (4 at 2.87, 4 at 2.89 and 2 at 2.99 Å)", "Ag1": "2 Mg at 2.87 Å, 3 Sc (2 at 2.87 and 1 at 3.02 Å) and 5 Ag (2 at 2.88, 2 at 2.90 and 1 at 2.98 Å)", "Ag2": "5 Ag (2 at 2.87, 2 at 2.88 and 1 at 3.03 Å), 2 Sc at 2.89 Å and 3 Mg (2 at 2.89 and 1 at 2.99 Å)"}, "shortest_distances_of_other_pairs_Å": {"Sc–Mg": 3.48}, "lowest_mixture_of_other_formulas": [{"formula": "ScAg2", "space_group": "I4/mmm", "share_of_atoms": 0.5, "formation_energy_eV_per_atom": -0.292, "structure_is_from": "the Materials Project"}, {"formula": "MgAg3", "space_group": "Cmcm", "share_of_atoms": 0.333, "formation_energy_eV_per_atom": -0.13, "structure_is_by_analogy": true}, {"formula": "MgAg", "space_group": "Pm-3m", "share_of_atoms": 0.167, "formation_energy_eV_per_atom": -0.211, "structure_is_from": "the Materials Project"}], "energy_above_that_mixture_meV_per_atom": 26}, "structure": {"cell": {"a": 4.918, "b": 9.015, "c": 4.915}, "sites": [["Sc", "2a", 0, 0, 0], ["Mg", "2c", 0.5, 0, 0.5], ["Ag", "4i", 0, 0.3349, 0], ["Ag", "4j", 0, 0.1681, 0.5]], "relaxed_in": "r²SCAN", "before_relaxation": {"source": "a calculated one from the Alexandria database", "space_group": "Cmmm", "cell": {"a": 4.961, "b": 9.092, "c": 4.959}, "sites": [["Sc", "2a", 0, 0, 0], ["Mg", "2c", 0.5, 0, 0.5], ["Ag", "4i", 0, 0.3354, 0], ["Ag", "4j", 0, 0.1665, 0.5]]}}, "notes_on_the_results": {"notes": ["No lower state came from starting with parallel or opposed spins."]}, "run_times": {"relaxation_and_ground_state": ["The learned potential PET-MAD, first guess at the structure, which DFT may not use (6 atoms): 11 s on 4 vCPUs (AMD EPYC).", "r²SCAN single point, 9 runs: from 6 s (6 atoms, 300 k-points, light settings) to 22 s (12 atoms, 144 k-points, spin-polarised, light settings) on 4 vCPUs (AMD EPYC), summing to 1.9 min.", "r²SCAN single point, 2 runs (12 atoms, spin-polarised, light settings): 8 s (144 k-points) and 12 s (150 k-points) on 16 vCPUs (AMD EPYC).", "r²SCAN relaxation (6 atoms, 360 k-points, 5 steps): 17 s on 4 vCPUs (AMD EPYC).", "r²SCAN single point with band energies (6 atoms, 448 k-points, bands at 342 k-points): 10 s on 16 vCPUs (AMD EPYC).", "Together these used 18 vCPU-minutes."]}}